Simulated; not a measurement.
{"formula": "Rh2Al5", "space_group": "P6_3/mmc", "property": "dilute substitutional solute", "of": {"solute": "Cu"}, "method": {"name": "r²SCAN supercell, relaxed in a fixed cell and corrected for its strain", "program": "dft", "known_error": "In pure non-magnetic metals, plain r²SCAN missed 22 measured heats of solution by 0.13 eV on average and up to 0.5, 32 changes of volume by 0.6 Å³ and up to 3.8, with transition metals' the worst, and 18 bindings with a vacancy by 0.07 eV and up to 0.2, and all three heats at saturation were 0.3 to 0.7 eV too high; no compound was checked."}, "notes": ["One atom of Cu took the place of one of Rh or Al in a supercell of 84 atoms that repeats every 11.1 Å, and the atoms were relaxed in the fixed cell. Each of five unlike sites was calculated.", "An element's sites are numbered in the order in which the structure lists them."], "values": {"replaces": "Rh", "site": ["Rh", "2c", "1/3", "2/3", 0.25], "heat_of_solution_from_its_element_eV": -0.36, "chemical_potential_of_the_replaced_atom_for_that_heat_from_its_element_eV": -2.72, "heat_of_solution_at_saturation_eV": 0.22, "change_of_volume_Å3_per_solute_atom": -3.2}, "structure": {"cell": {"a": 7.898, "c": 7.838}, "sites": [["Rh", "2c", "1/3", "2/3", 0.25], ["Rh", "6h", 0.8703, 0.7406, 0.25], ["Al", "2a", 0, 0, 0], ["Al", "6h", 0.5282, 0.0564, 0.25], ["Al", "12k", 0.192, 0.384, 0.0596]], "relaxed_in": "r²SCAN", "starting_structure": "a calculated one from the Materials Project"}, "ground_state": {"method": "r²SCAN", "program": "dft", "energy_above_hull_meV_per_atom": 0, "magnetic_order": "none"}, "notes_on_the_results": {"notes": ["Its heat of solution on Rh1 is −0.36 eV, counted from fcc Cu (space group Fm-3m), so dissolving it gives off heat. That is for the growth of the host that favours the solute most, with a chemical potential, counted from the element at 0 K, of −2.72 eV for Rh, in equilibrium with solid Rh₂Al₉ from the Materials Project. The heat would be −0.08 eV on Rh2, 0.39 eV on Al1, 0.48 eV on Al3 and 0.74 eV on Al2, in the growth that favours each. So those differences needn't be site preferences. The Cu prefers the site of Rh1 to that of Al1 by 1.02 eV where the host is grown poorest in Rh, and the site of Rh1 to that of Al1 by 0.05 eV where it is poorest in Al. At saturation the heat on Rh1 is 0.22 eV, with chemical potentials, counted from the elements at 0 K, of −0.58 eV for Cu and −2.72 eV for Rh, in equilibrium with solid CuAl₂ from the Materials Project and solid Rh₂Al₉ from the Materials Project. The higher the heat at saturation, the less dissolves.", "With the Cu on Rh1, relaxing moves the nearest atoms: 9 Al by 0.01 Å inwards on average. The Cu stays on the site, and as nearest neighbours has 9 Al at 2.42 to 2.68 Å. By the cell's stress and the host's bulk modulus, each atom of Cu would shrink the crystal by 3.2 Å³, or 21% of a mean atom's volume. The Cu has next to no moment.", "On Rh2 the Cu would change the volume by −1.1 Å³, and has 10 Al at 2.51 to 2.79 Å and 2 Rh at 2.96 Å. On Al1 it would change the volume by −1.2 Å³, and has 6 Al at 2.57 Å and 6 Rh at 2.69 Å. On Al3 it would change the volume by −2.0 Å³, and has 4 Rh at 2.54 to 2.87 Å and 8 Al at 2.58 to 3.03 Å. On Al2 it would change the volume by −2.2 Å³, and has 3 Rh at 2.58 to 2.74 Å and 8 Al at 2.72 to 3.03 Å.", "No site between the atoms was calculated. Each cell was relaxed again after the Cu had been pushed 0.3 Å off its place, so that no symmetry could hold it. That gained no more than 0.02 eV. A lower form may still have been missed. Zero-point motion and the entropy of vibrations are left out."]}, "run_times": {"this_property": ["Choice of a supercell: 2 s on 16 vCPUs (AMD EPYC).", "r²SCAN single point, 13 runs: from 33 s (84 atoms, 3×3×3 k-mesh, spin-polarised) to 5.3 min (84 atoms, 175 k-points) on 16 vCPUs, summing to 28 min.", "r²SCAN relaxation in a fixed cell, 15 runs (84 atoms, 3×3×3 k-mesh): from 29 s (4 steps) to 2.2 min (6 steps) on 16 vCPUs, summing to 19 min.", "Together these used 12 vCPU-hours.", "Its runs, timed or not, include those on the perfect crystal, but not any shared ones behind its elements' energies and its competing phases."]}}